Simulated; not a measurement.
{"formula": "AgHg2AlSe4", "space_group": "I-42m", "property": "core-level shift in X-ray photoemission", "of": {"line": "Se 3d", "reference": "2H-NbSe₂, in space group 194"}, "method": {"name": "r²SCAN without spin–orbit coupling, with a core electron taken out of one atom in a supercell of 64 atoms, and the valence electrons relaxed (ΔSCF). Our own script subtracts the reference crystal's result", "program": "VASP 6.6.1, with our DFT code and pydefect 0.10.1 for a charged supercell's images", "known_error": "In our tests on 31 lines of mostly covalent crystals with a gap and no oxygen or halogen, it missed the measured shifts by 0.3 eV on average, usually too high, and by about 0.9 in diamond, AlN and ZnS, while in ionic oxides most shifts were about 1 eV too high."}, "notes": ["The hole leaves the supercell charged. The screening part includes a correction of +0.19 eV for its periodic images, with the electrons' permittivity of 8.9 to 9.0 that our DFT code gives in r²SCAN.", "Counted from the valence band's top, as the known error's measurements of such crystals are too, a shift tells as much of that top as of the atom's charge. Counted from the Fermi level, as most spectra are, the line would lie higher by up to that top's real distance from the conduction band. The top is r²SCAN's, whose error differs between kinds of state, so a small shift between two crystals with unlike tops may be the functional's.", "A positive shift is a higher binding energy than the reference's. The initial-state part is from the level's depth in the ground state, and the screening part is positive where the hole is screened less well than in the reference. Satellites, vibrations and surfaces are left out.", "The level's depth is from the crystal's own cell, and the screening part from two runs of the supercell with the same settings, with the hole and without. There the hole's atom is a species of its own, and the others may have softer PAW files.", "The reference was calculated at its measured structure.", "The remaining notes are on the crystal's structure and ground state.", "r²SCAN+rVV10 puts Cu's and Ag's filled d levels too high, so such a compound's gap is typically 0.6 to 1.1 eV too narrow, and can close."], "values": {"binding_energy_from_the_valence_band_top_eV": 53.44, "binding_energy_shift_eV": 0.34, "initial_state_part_eV": -0.11, "screening_part_eV": 0.45, "counted_from": "the valence band's top", "reference_counted_from": "the Fermi level"}, "structure": {"cell": {"a": 6.065, "c": 11.549}, "sites": [["Ag", "2a", 0, 0, 0], ["Hg", "4d", 0, 0.5, 0.25], ["Al", "2b", 0, 0, 0.5], ["Se", "8i", 0.233, 0.233, 0.3857]], "relaxed_in": "r²SCAN+rVV10", "starting_structure": "a calculated one from the Alexandria database"}, "ground_state": {"method": "r²SCAN+rVV10", "program": "our DFT code", "energy_above_hull_meV_per_atom": 17, "magnetic_order": "none"}, "run_times": {"this_property": ["Our DFT code, r²SCAN DFPT permittivity and Born charges with their ground state (8 atoms, 147 k-points, further k-points of its own for the field's response): 24 s on 16 vCPUs (AMD EPYC).", "pydefect, image-charge correction: 1 s on 4 vCPUs (AMD EPYC).", "Its runs, timed or not, include those on its reference."]}}